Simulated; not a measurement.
{"formula": "Ba8RhAu3", "space_group": "C222", "property": "Mössbauer parameters", "of": {"nucleus": "197Au"}, "method": {"name": "r²SCAN", "program": "dft", "known_error": "Those of linear gold(I) were 11 to 38% too small, and those of square-planar gold(III) up to 1.9 mm/s off, most of all where the measured one is near zero."}, "notes": ["Spin–orbit coupling is left out, which can move the gradients at and beside Au. In our tests it moved some heavy elements' by next to nothing, and Bi's in Bi₂Se₃ by over half.", "The line was fitted to shifts from −1.47 to +2.45 mm/s, so one outside that range may be further off."], "caution": "Some of these results are doubtful; see the notes after them.", "values": {"sites": {"Au1": {"isomer_shift_mm_per_s": null, "quadrupole_splitting_mm_per_s": -0.65, "Vzz_1e21_V_per_m2": -5.93, "asymmetry": 0.47, "Vzz_axis": "along a"}, "Au2": {"isomer_shift_mm_per_s": null, "quadrupole_splitting_mm_per_s": -0.36, "Vzz_1e21_V_per_m2": -3.37, "asymmetry": 0.12, "Vzz_axis": "at 62° to its shortest bond (to Ba)"}}}, "structure": {"cell": {"a": 9.222, "b": 13.454, "c": 9.303}, "sites": [["Ba", "4g", 0, 0.2263, 0], ["Ba", "4h", 0, 0.2425, 0.5], ["Ba", "8l", 0.2336, 0.0069, 0.2351], ["Rh", "2a", 0, 0, 0], ["Au", "2d", 0, 0, 0.5], ["Au", "4k", 0.25, 0.25, 0.251]], "relaxed_in": "r²SCAN", "starting_structure": "a calculated one from the Alexandria database"}, "ground_state": {"method": "r²SCAN", "program": "dft", "energy_above_hull_meV_per_atom": 0, "magnetic_order": "none"}, "notes_on_the_results": {"notes": ["The parameters are for atoms at rest. Velocities are for the γ ray of 77.3 keV. The splitting has the sign of eQVzz, for the ground level's tabulated quadrupole moment Q of +547 mb (Stone, IAEA, INDC(NDS)-0833, 2021). A site's number counts its element's sites in the structure's order.", "At Au1 the isomer shift comes out as +8.65 mm/s.", "At Au2 the isomer shift comes out as +8.83 mm/s.", "At Au2, a coarser mesh of k-points changes the quadrupole splitting by 0.02 mm/s.", "By Löwdin's projections in the DFT code, Au1's d orbitals hold 9.70 electrons, and dxy + dx²−y² − (dxz + dyz)/2 − dz² is −0.01, with z along the axis of Vzz; Au2's d orbitals hold 9.70 electrons, and dxy + dx²−y² − (dxz + dyz)/2 − dz² is −0.01, with z along the axis of Vzz. These counts move charge from anions to cations, so they compare only between sites with like neighbours, and to about 0.03 electron. A positive imbalance makes Vzz more positive, but uneven p orbitals, which aren't counted, often outweigh it.", "The isomer shift is against a source in Pt, from the density at the nucleus by a straight line that is fitted to the measured shifts of 12 sites. It misses those by nearly a fifth of their range, so the shift isn't given as a value."]}, "run_times": {"this_property": ["r²SCAN single point with electric field gradients (12 atoms, 384 k-points): 3.8 min on 4 vCPUs (Intel Xeon).", "r²SCAN single point with electric field gradients on a coarser k-mesh as a check (12 atoms, 180 k-points): 2.3 min on 4 vCPUs (Intel Xeon).", "r²SCAN single point (12 atoms, 180 k-points): 32 s on 16 vCPUs (AMD EPYC).", "Together these used 33 vCPU-minutes."]}}